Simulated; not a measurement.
{"series": "Ions by the loss of Cl from ZrCl₃₋ₙ(OMe)ₙ, in the gas", "what_changes": "the number of Cl ligands that OMe replaces, n", "about": "These values are gathered from the members' own records, and the series may have further members that aren't given here. A pair of members is compared in the methods that have both. The methods disagree on it if two put it in opposite orders, each by more than any stated margin, and it's otherwise too close to tell if one is within that margin. Signs are counted likewise. A percentage is null where the mean size is within the margin. Agreement between methods doesn't show that they're right.", "quantities": [{"quantity": "the threshold at 0 K of dissociative attachment, with the electron on what is lost, in eV", "methods_and_checks": ["A threshold is the least energy that an electron has to bring for the parts at rest, with no barrier or resonance calculated, and a negative one means that the step gives out energy. Single points in PySCF, in a triple-zeta basis with diffuse functions (quadruple zeta for CCSD(T)), on ωB97X-D3(BJ) structures, with a shared spin–orbit shift and, unless the value is vertical, zero-point energy. A member may never have been made. Each ion has the lowest form that any start reached. Other isomers weren't searched for, and may lie lower. Thresholds of attachment aren't checked against measurements."], "members": [{"member": "e⁻ + ZrCl3 → ZrCl2 + Cl⁻", "ωB97M-V": 1.68, "PBE0-D3(BJ)": 1.69, "r²SCAN-D4": 1.72, "B2GP-PLYP-D3(BJ)": 1.78, "CCSD(T)": 1.76}, {"member": "e⁻ + ZrCl2(OMe) → ZrCl(OMe) + Cl⁻", "note": "The singlet of ZrCl(OMe) lies too close to its triplet to be sure of its spin.", "ωB97M-V": 1.83, "PBE0-D3(BJ)": 1.8, "r²SCAN-D4": 1.82, "B2GP-PLYP-D3(BJ)": 1.9, "CCSD(T)": 1.88}, {"member": "e⁻ + ZrCl(OMe)2 → Zr(OMe)2 + Cl⁻", "note": "The methods disagree on the spin of Zr(OMe)2: the triplet is lower in PBE0-D3(BJ) and r²SCAN-D4, by up to 0.05 eV. The relaxed Zr(OMe)2 is taken as the singlet in every method. In ωB97M-V, Zr(OMe)2 is a mixture of spins (⟨S²⟩ is 0.52, against 0.00 for a pure singlet), and no energy is corrected for that.", "ωB97M-V": 1.85, "PBE0-D3(BJ)": 1.94, "r²SCAN-D4": 1.96, "B2GP-PLYP-D3(BJ)": 2.01, "CCSD(T)": 1.9}], "agreement": {"margin": 0.05, "all methods": {"on_each_member's_sign": {"agree": 3, "disagree": 0}, "on_each_pair's_order": {"agree": 2, "disagree": 0, "too_close_to_tell": 1}}, "PBE0-D3(BJ) against ωB97M-V": {"on_each_member's_sign": {"agree": 3, "disagree": 0}, "on_each_pair's_order": {"agree": 2, "disagree": 0, "too_close_to_tell": 1}, "mean_difference": 0.0233, "mean_absolute_difference_as_percent_of_the_mean_size": 2.4, "mean_absolute_difference_in_changes_between_members_as_percent_of_their_mean_size": 70.6}, "r²SCAN-D4 against ωB97M-V": {"on_each_member's_sign": {"agree": 3, "disagree": 0}, "on_each_pair's_order": {"agree": 2, "disagree": 0, "too_close_to_tell": 1}, "mean_difference": 0.0467, "mean_absolute_difference_as_percent_of_the_mean_size": 3.0, "mean_absolute_difference_in_changes_between_members_as_percent_of_their_mean_size": 70.6}, "B2GP-PLYP-D3(BJ) against ωB97M-V": {"on_each_member's_sign": {"agree": 3, "disagree": 0}, "on_each_pair's_order": {"agree": 2, "disagree": 0, "too_close_to_tell": 1}, "mean_difference": 0.11, "mean_absolute_difference_as_percent_of_the_mean_size": 6.2, "mean_absolute_difference_in_changes_between_members_as_percent_of_their_mean_size": 52.9}, "CCSD(T) against ωB97M-V": {"on_each_member's_sign": {"agree": 3, "disagree": 0}, "on_each_pair's_order": {"agree": 2, "disagree": 0, "too_close_to_tell": 1}, "mean_difference": 0.06, "mean_absolute_difference_as_percent_of_the_mean_size": 3.4, "mean_absolute_difference_in_changes_between_members_as_percent_of_their_mean_size": 17.6}}}, {"quantity": "the threshold at 0 K of dissociative ionisation, in eV", "methods_and_checks": ["A threshold is the least energy that an electron has to bring for the parts at rest, with no barrier or resonance calculated, and a negative one means that the step gives out energy. Single points in PySCF, in a triple-zeta basis with diffuse functions (quadruple zeta for CCSD(T)), on ωB97X-D3(BJ) structures, with a shared spin–orbit shift and, unless the value is vertical, zero-point energy. A member may never have been made. Each ion has the lowest form that any start reached. Other isomers weren't searched for, and may lie lower. The check that follows covers only the members that are marked as within it. On 16 measured thresholds of dissociative ionisation (of halomethanes, three hydrides and three carbonyls), ωB97M-V is off by a mean of 0.25 eV (2.1%), which passes the limit of 3% that was set beforehand, as do its trends."], "members": [{"member": "e⁻ + ZrCl3 → ZrCl2⁺ + Cl + 2 e⁻", "ωB97M-V": 12.47, "PBE0-D3(BJ)": 12.44, "r²SCAN-D4": 12.49, "B2GP-PLYP-D3(BJ)": 12.52, "CCSD(T)": 12.54}, {"member": "e⁻ + ZrCl2(OMe) → ZrCl(OMe)⁺ + Cl + 2 e⁻", "ωB97M-V": 11.82, "PBE0-D3(BJ)": 11.76, "r²SCAN-D4": 11.8, "B2GP-PLYP-D3(BJ)": 11.82, "CCSD(T)": 11.86}, {"member": "e⁻ + ZrCl(OMe)2 → Zr(OMe)2⁺ + Cl + 2 e⁻", "ωB97M-V": 11.22, "PBE0-D3(BJ)": 11.15, "r²SCAN-D4": 11.18, "B2GP-PLYP-D3(BJ)": 11.18, "CCSD(T)": 11.23}], "agreement": {"margin": 0.05, "all methods": {"on_each_member's_sign": {"agree": 3, "disagree": 0}, "on_each_pair's_order": {"agree": 3, "disagree": 0}}, "PBE0-D3(BJ) against ωB97M-V": {"on_each_member's_sign": {"agree": 3, "disagree": 0}, "on_each_pair's_order": {"agree": 3, "disagree": 0}, "mean_difference": -0.0533, "mean_absolute_difference_as_percent_of_the_mean_size": 0.5, "mean_absolute_difference_in_changes_between_members_as_percent_of_their_mean_size": 3.2}, "r²SCAN-D4 against ωB97M-V": {"on_each_member's_sign": {"agree": 3, "disagree": 0}, "on_each_pair's_order": {"agree": 3, "disagree": 0}, "mean_difference": -0.0133, "mean_absolute_difference_as_percent_of_the_mean_size": 0.2, "mean_absolute_difference_in_changes_between_members_as_percent_of_their_mean_size": 4.8}, "B2GP-PLYP-D3(BJ) against ωB97M-V": {"on_each_member's_sign": {"agree": 3, "disagree": 0}, "on_each_pair's_order": {"agree": 3, "disagree": 0}, "mean_difference": 0.00333, "mean_absolute_difference_as_percent_of_the_mean_size": 0.3, "mean_absolute_difference_in_changes_between_members_as_percent_of_their_mean_size": 7.2}, "CCSD(T) against ωB97M-V": {"on_each_member's_sign": {"agree": 3, "disagree": 0}, "on_each_pair's_order": {"agree": 3, "disagree": 0}, "mean_difference": 0.04, "mean_absolute_difference_as_percent_of_the_mean_size": 0.3, "mean_absolute_difference_in_changes_between_members_as_percent_of_their_mean_size": 4.8}}}, {"quantity": "the threshold at 0 K of dissociative attachment, with the electron on what remains, in eV", "methods_and_checks": ["A threshold is the least energy that an electron has to bring for the parts at rest, with no barrier or resonance calculated, and a negative one means that the step gives out energy. Single points in PySCF, in a triple-zeta basis with diffuse functions (quadruple zeta for CCSD(T)), on ωB97X-D3(BJ) structures, with a shared spin–orbit shift and, unless the value is vertical, zero-point energy. A member may never have been made. Each ion has the lowest form that any start reached. Other isomers weren't searched for, and may lie lower. Thresholds of attachment aren't checked against measurements."], "members": [{"member": "e⁻ + ZrCl3 → ZrCl2⁻ + Cl", "ωB97M-V": 3.72, "PBE0-D3(BJ)": 3.95, "r²SCAN-D4": 3.96, "B2GP-PLYP-D3(BJ)": 3.82, "CCSD(T)": 3.7}, {"member": "e⁻ + ZrCl2(OMe) → ZrCl(OMe)⁻ + Cl", "ωB97M-V": 4.29, "PBE0-D3(BJ)": 4.44, "r²SCAN-D4": 4.61, "B2GP-PLYP-D3(BJ)": 4.36, "CCSD(T)": 4.23}, {"member": "e⁻ + ZrCl(OMe)2 → Zr(OMe)2⁻ + Cl", "ωB97M-V": 4.81, "PBE0-D3(BJ)": 4.89, "r²SCAN-D4": 4.99, "B2GP-PLYP-D3(BJ)": 4.88, "CCSD(T)": 4.73}], "agreement": {"margin": 0.05, "all methods": {"on_each_member's_sign": {"agree": 3, "disagree": 0}, "on_each_pair's_order": {"agree": 3, "disagree": 0}}, "PBE0-D3(BJ) against ωB97M-V": {"on_each_member's_sign": {"agree": 3, "disagree": 0}, "on_each_pair's_order": {"agree": 3, "disagree": 0}, "mean_difference": 0.153, "mean_absolute_difference_as_percent_of_the_mean_size": 3.6, "mean_absolute_difference_in_changes_between_members_as_percent_of_their_mean_size": 13.8}, "r²SCAN-D4 against ωB97M-V": {"on_each_member's_sign": {"agree": 3, "disagree": 0}, "on_each_pair's_order": {"agree": 3, "disagree": 0}, "mean_difference": 0.247, "mean_absolute_difference_as_percent_of_the_mean_size": 5.8, "mean_absolute_difference_in_changes_between_members_as_percent_of_their_mean_size": 12.8}, "B2GP-PLYP-D3(BJ) against ωB97M-V": {"on_each_member's_sign": {"agree": 3, "disagree": 0}, "on_each_pair's_order": {"agree": 3, "disagree": 0}, "mean_difference": 0.08, "mean_absolute_difference_as_percent_of_the_mean_size": 1.9, "mean_absolute_difference_in_changes_between_members_as_percent_of_their_mean_size": 2.8}, "CCSD(T) against ωB97M-V": {"on_each_member's_sign": {"agree": 3, "disagree": 0}, "on_each_pair's_order": {"agree": 3, "disagree": 0}, "mean_difference": -0.0533, "mean_absolute_difference_as_percent_of_the_mean_size": 1.2, "mean_absolute_difference_in_changes_between_members_as_percent_of_their_mean_size": 5.5}}}]}